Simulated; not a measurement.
{"formula": "Co5RhPt6", "space_group": "Immm", "property": "electric field gradients and quadrupole couplings", "method": {"name": "r²SCAN", "program": "dft", "known_error": "These runs use the DFT code's usual PAW data, as the ground state did."}, "notes": ["The gradients are for atoms at rest. Vzz is the tensor's principal value of largest size. A coupling is the size of eQVzz/h, for the isotope's tabulated quadrupole moment Q (Stone, IAEA, INDC(NDS)-0833, 2021). A site's number counts its element's sites in the structure's order.", "Spin–orbit coupling is left out, which can move the gradients at and beside Pt. In our tests it moved some heavy elements' by next to nothing, and Bi's in Bi₂Se₃ by over half.", "The gradients are those of the magnetic state, whose order, uneven filling of the orbitals or slight distortion can give a site a gradient or an asymmetry that the structure's symmetry forbids. Where it makes a site's atoms differ, the largest is given. An NQR line leaves out the hyperfine field of that order, which would split it.", "The remaining notes are on the crystal's structure and ground state.", "The magnetic orders were compared without spin–orbit coupling, which is strong on Rh, and can change which is lowest.", "r²SCAN can give a metal moments that are too large, or that the real one lacks, and can choose the wrong order."], "caution": "Some of these results are doubtful; see the notes after them.", "values": {"sites": {"Co1": {"Vzz_1e21_V_per_m2": 3.07, "asymmetry": 0.15, "isotope": "59Co", "quadrupole_coupling_size_MHz": 31.2, "highest_NQR_line_MHz": 6.67}, "Co2": {"Vzz_1e21_V_per_m2": -5.14, "asymmetry": 0.13, "isotope": "59Co", "quadrupole_coupling_size_MHz": 52.2, "highest_NQR_line_MHz": 11.2}, "Co3": {"Vzz_1e21_V_per_m2": -4.62, "asymmetry": 0.24, "isotope": "59Co", "quadrupole_coupling_size_MHz": 46.9, "highest_NQR_line_MHz": 10.0}, "Rh": {"Vzz_1e21_V_per_m2": -2.65, "asymmetry": 0.96}, "Pt1": {"Vzz_1e21_V_per_m2": 5.11, "asymmetry": 0.88, "Vzz_axis": "along b"}, "Pt2": {"Vzz_1e21_V_per_m2": 5.04, "asymmetry": 0.41, "Vzz_axis": "along b"}}}, "structure": {"cell": {"a": 3.843, "b": 7.536, "c": 11.343}, "sites": [["Co", "2a", 0, 0, 0], ["Co", "4i", 0, 0, 0.3368], ["Co", "4j", 0.5, 0, 0.1719], ["Rh", "2d", 0.5, 0, 0.5], ["Pt", "4h", 0, 0.2608, 0.5], ["Pt", "8l", 0, 0.2428, 0.1679]], "relaxed_in": "r²SCAN", "starting_structure": "a calculated one from the Alexandria database"}, "ground_state": {"method": "r²SCAN", "program": "dft", "energy_above_hull_meV_per_atom": 0, "magnetic_order": "ferromagnetic"}, "notes_on_the_results": {"notes": ["By Löwdin's projections in the DFT code, Pt1's d orbitals hold 9.02 electrons, and dxy + dx²−y² − (dxz + dyz)/2 − dz² is −0.05, with z along the axis of Vzz; Pt2's d orbitals hold 9.02 electrons, and dxy + dx²−y² − (dxz + dyz)/2 − dz² is −0.07, with z along the axis of Vzz. These counts move charge from anions to cations, so they compare only between sites with like neighbours, and to about 0.03 electron. A positive imbalance makes Vzz more positive, but uneven p orbitals, which aren't counted, often outweigh it.", "The gradient at Pt1 and Pt2 is what is left of large parts that cancel.", "At Co1, Co2, Co3 and Rh, a coarser mesh of k-points may change the gradient by up to a quarter, or by 0.04 × 10²¹ V/m² where it is small.", "We haven't compared a gradient at Pt1 and Pt2 with measurement, so the known error doesn't cover it.", "Where the asymmetry is near 1, Vzz's sign and axis say little."]}, "run_times": {"this_property": ["r²SCAN single point with electric field gradients (12 atoms, 1,152 k-points, spin-polarised): 88 s on 16 vCPUs (Intel Xeon).", "r²SCAN single point with electric field gradients on a coarser k-mesh as a check (12 atoms, 540 k-points, spin-polarised): 2.1 min on 16 vCPUs (Intel Xeon).", "r²SCAN single point (12 atoms, 648 k-points, spin-polarised): 6.3 min on 16 vCPUs (AMD EPYC).", "Together these used 2.6 vCPU-hours."]}}